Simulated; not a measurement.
{"formula": "Dy5Tl3", "space_group": "I4/mcm", "property": "electric field gradients and quadrupole couplings", "method": {"name": "r²SCAN", "program": "our DFT code", "known_error": "In our tests on 74 crystals, 83 quadrupole couplings of various elements lay typically 10% from the measured ones, and within 25% four times in five, though small ones can be far off."}, "notes": ["The gradients are for atoms at rest. Vzz is the tensor's principal value of largest size. A site's number counts its element's sites in the structure's order.", "Spin–orbit coupling is left out, which can move the gradients at and beside Tl. In our tests it moved some heavy elements' by next to nothing, and Bi's in Bi₂Se₃ by over half.", "We haven't compared a gradient at Tl1 and Tl2 with measurement, so the known error doesn't cover it.", "In our tests on five metals of lanthanides with 4f in the core, each relaxed in both codes, our DFT code's and VASP's gradients at atoms other than the lanthanide and Pt differed by up to a quarter, and small ones and their asymmetries by more.", "The remaining notes are on the crystal's structure and ground state.", "Dy is calculated as trivalent, with its 4f electrons held in the core, so their moment and levels are left out. Its PAW file is pslibrary's, regenerated with an added f projector that was set by agreement with VASP.", "The ground state's values with spin–orbit coupling are our DFT code's without it, plus the changes that VASP finds in r²SCAN, since our DFT code can't add it with our PAW files that hold 4f electrons in the core."], "caution": "Some of these results are doubtful; see the notes after them.", "values": {"sites": {"Dy1": {"Vzz_1e21_V_per_m2": null}, "Dy2": {"Vzz_1e21_V_per_m2": null}, "Tl1": {"Vzz_1e21_V_per_m2": 4.79, "asymmetry": 0.0, "Vzz_axis": "along c (towards a neighbouring Dy)"}, "Tl2": {"Vzz_1e21_V_per_m2": 27.3, "asymmetry": 0.68, "Vzz_axis": "at right angles to c (towards a neighbouring Tl)"}}}, "structure": {"cell": {"a": 8.013, "c": 14.272}, "sites": [["Dy", "4c", 0, 0, 0], ["Dy", "16l", 0.1615, 0.6615, 0.1508], ["Tl", "4a", 0, 0, 0.25], ["Tl", "8h", 0.3656, 0.8656, 0]], "relaxed_in": "r²SCAN", "starting_structure": "a calculated one from the Materials Project"}, "ground_state": {"method": "r²SCAN", "program": "our DFT code", "energy_above_hull_meV_per_atom": 30, "magnetic_order_without_4f_moments": "none"}, "notes_on_the_results": {"notes": ["In 10²¹ V/m², Vzz comes out as +17.2 (asymmetry 0.00) at Dy1 and +3.19 (asymmetry 0.20) at Dy2. That isn't given as a value, since the 4f electrons are frozen as a round shell, which leaves out their own gradient.", "By Löwdin's projections, Tl1's p orbital along the axis of Vzz holds 0.95 electrons, and the two across it 0.97 each on average; Tl2's p orbital along the axis of Vzz holds 0.73 electrons, and the two across it 0.97 each on average. These counts move charge from anions to cations, so they compare only between sites with like neighbours, and to about 0.03 electron. In our tests such counts followed large changes of a gradient, but not always those of about 10%.", "The remaining notes are on the crystal's structure and ground state.", "Another structure of this formula, one built by analogy with a form of Sc₅Ga₃, in space group P-1, lies 21 meV per atom below the crystal."]}, "run_times": {"this_property": ["Our DFT code, r²SCAN single point with electric field gradients (16 atoms, 432 k-points): 12 s on 16 vCPUs (AMD EPYC).", "Our DFT code, r²SCAN single point with electric field gradients (16 atoms, 200 k-points): 20 s on 4 vCPUs (AMD EPYC).", "Our DFT code, r²SCAN single point (16 atoms, 200 k-points): 31 s on 4 vCPUs (AMD EPYC).", "Together these used 6.6 vCPU-minutes."]}}